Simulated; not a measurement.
{"material": "amorphous P₂O₅ on Si", "family": "amorphous insulators on silicon, germanium and other cubic channels", "design": {"channel": "Si", "host": "P", "guest": null, "share": 0.3, "nitrogen": 0}, "what": "one periodic stack of amorphous P₂O₅ and Si(001), with two interfaces", "formula": "O101P34Si88", "method": "A stack is periodic, with two abrupt interfaces on Si(001), and has no native oxide, interlayer, hydrogen or fixed charge. The insulator has just enough extra anions to take the electrons of the faces' cut bonds. The insulator was melted and quenched between the faces by the learned potential PET-MAD, with every mass set to 25 u, under restraints that keep the channel whole, its back bonds free of anions, the anions apart and the film unpolarised. Then r²SCAN relaxed it for up to about eight steps at one k-point, with the channel's inner planes held, and lined up the two sides by the potentials at their atoms. The insulator's edges are medians over 6 cells of the glass alone, which PET-MAD quenched and r²SCAN relaxed. They are from PBE0 with 1/ε∞ of exact exchange, in one snapshot of PET-MAD's zero-point and 300 K vibrations. The channel's edges are HSE06's at r²SCAN's lattice, with the valence edge raised as spin–orbit coupling raises r²SCAN's. The code is our DFT code, but for the channel's lattice and spin–orbit shift and the glass's ε∞, which are VASP's.", "check_against_measurements": {"summary": "This method failed its check, against internal photoemission from one group on 12 channels and photoemission from seven groups on silicon. Between channels, a change in the insulator's conduction edge over the channel's valence edge was 0.68 eV off (root mean square), where 0.5 was allowed and predicting no change gives 0.70. A change of insulator was 0.69 eV off for electrons, against 0.64, and 0.87 for holes, against 0.92. Without silica, both were about twice as far off as predicting no change. Against internal photoemission, the conduction edges of insulators other than silica lay 0.5 eV too low on silicon, on average, and 0.5 eV too high on germanium. Barriers for holes were 0.7 eV too high on average, and Al₂O₃'s and HfO₂'s on silicon 0.9 to 2.3 eV too high. Nine of the alloy channels weren't compared, SiGe among them. The channel's gap, which the barrier for electrons subtracts, is unchecked, as are the density, the permittivity and the bonds.", "properties": {}}, "caveats": ["The potential feels no long-range field, and it sets where the ions near the interface end up, and so the interface's dipole. Melting eight pairs again in r²SCAN moved their mean barriers by up to 0.7 eV, and the standard errors leave that out.", "A stack has a gap if r²SCAN gives it over 0.3 eV at its one k-point. The others are averaged in, and the mean is unsound if they are the majority.", "By our own rule, a cell is partly crystallised if its cations' strongest Bragg peak is over half a perfect crystal's. Glassy ones have 0.15 to 0.4 of it, and some lie between.", "The hybrid's gaps of these glasses can miss those of real films by about 2 eV either way. Silica's is 9.9 eV against a measured 8.9 (Afanas'ev and Stesmans, 2000)."], "this_stack": {"electron_barrier_ev": null, "hole_barrier_ev": null, "r2scan_gap_at_one_k_point_ev": 0.043}, "mean_of_all_stacks": {"electron_barrier_ev": null, "hole_barrier_ev": null, "percent_with_a_gap": 0.0}, "partly_crystallised": false, "strongest_bragg_peak_of_the_cations": 0.326, "mean_atom_of_the_channel_faces": {"bonds_to_insulator_anions": 2.125, "bonds_to_insulator_cations": 0.0, "bonds_along_the_face": 0.0, "share_with_under_four_bonds": 0.0}, "largest_force_left_ev_angstrom": 0.125, "quench_ps": 14.4, "structure_from_learned_potential": {"lattice_angstrom": [[10.88, 0.0, 0.0], [0.0, 10.88, 0.0], [0.0, 0.0, 37.121]], "sites_fractional": [["Si", 0.0254, 0.0139, 0.3633], ["Si", 0.217, 0.229, 0.3647], ["Si", 0.9972, 0.4794, 0.367], ["Si", 0.2155, 0.7119, 0.3645], ["Si", 0.5551, 0.0429, 0.369], ["Si", 0.7592, 0.2758, 0.3678], ["Si", 0.5382, 0.5265, 0.3655], ["Si", 0.7383, 0.7339, 0.3667], ["Si", 0.1225, 0.3719, 0.3265], ["Si", 0.3831, 0.1265, 0.3351], ["Si", 0.1335, 0.8723, 0.3285], ["Si", 0.3765, 0.6208, 0.3319], ["Si", 0.6331, 0.382, 0.3278], ["Si", 0.8736, 0.129, 0.3324], ["Si", 0.6317, 0.8811, 0.3315], ["Si", 0.8812, 0.6217, 0.3318], ["Si", 0.9964, 0.2459, 0.2925], ["Si", 0.2595, 0.0031, 0.2945], ["Si", 0.9997, 0.7508, 0.2937], ["Si", 0.2539, 0.4986, 0.2932], ["Si", 0.4989, 0.2532, 0.2947], ["Si", 0.7544, 0.0029, 0.2937], ["Si", 0.4998, 0.7535, 0.2952], ["Si", 0.756, 0.5065, 0.2924], ["Si", 0.125, 0.125, 0.2564], ["Si", 0.375, 0.375, 0.2564], ["Si", 0.125, 0.625, 0.2564], ["Si", 0.375, 0.875, 0.2564], ["Si", 0.625, 0.125, 0.2564], ["Si", 0.875, 0.375, 0.2564], ["Si", 0.625, 0.625, 0.2564], ["Si", 0.875, 0.875, 0.2564], ["Si", 0.0, 0.0, 0.2198], ["Si", 0.25, 0.25, 0.2198], ["Si", 0.0, 0.5, 0.2198], ["Si", 0.25, 0.75, 0.2198], ["Si", 0.5, 0.0, 0.2198], ["Si", 0.75, 0.25, 0.2198], ["Si", 0.5, 0.5, 0.2198], ["Si", 0.75, 0.75, 0.2198], ["Si", 0.125, 0.375, 0.1832], ["Si", 0.375, 0.125, 0.1832], ["Si", 0.125, 0.875, 0.1832], ["Si", 0.375, 0.625, 0.1832], ["Si", 0.625, 0.375, 0.1832], ["Si", 0.875, 0.125, 0.1832], ["Si", 0.625, 0.875, 0.1832], ["Si", 0.875, 0.625, 0.1832], ["Si", 0.0, 0.25, 0.1465], ["Si", 0.25, 0.0, 0.1465], ["Si", 0.0, 0.75, 0.1465], ["Si", 0.25, 0.5, 0.1465], ["Si", 0.5, 0.25, 0.1465], ["Si", 0.75, 0.0, 0.1465], ["Si", 0.5, 0.75, 0.1465], ["Si", 0.75, 0.5, 0.1465], ["Si", 0.125, 0.125, 0.1099], ["Si", 0.375, 0.375, 0.1099], ["Si", 0.125, 0.625, 0.1099], ["Si", 0.375, 0.875, 0.1099], ["Si", 0.625, 0.125, 0.1099], ["Si", 0.875, 0.375, 0.1099], ["Si", 0.625, 0.625, 0.1099], ["Si", 0.875, 0.875, 0.1099], ["Si", 0.9999, 0.9989, 0.0735], ["Si", 0.2555, 0.2439, 0.0737], ["Si", 0.0007, 0.4967, 0.0729], ["Si", 0.2512, 0.7503, 0.0738], ["Si", 0.5002, 0.998, 0.0709], ["Si", 0.7482, 0.2475, 0.0715], ["Si", 0.5078, 0.4899, 0.0742], ["Si", 0.7517, 0.7488, 0.0733], ["Si", 0.1262, 0.3647, 0.0385], ["Si", 0.3716, 0.1201, 0.0333], ["Si", 0.1323, 0.8803, 0.0383], ["Si", 0.3779, 0.6153, 0.0414], ["Si", 0.6266, 0.3693, 0.0326], ["Si", 0.8671, 0.1154, 0.0357], ["Si", 0.6259, 0.8685, 0.0349], ["Si", 0.8781, 0.6237, 0.0366], ["Si", 0.0179, 0.219, 0.0041], ["Si", 0.2376, 0.0474, 0.986], ["Si", 0.9943, 0.7687, 0.0031], ["Si", 0.2671, 0.4801, 0.0049], ["Si", 0.4721, 0.2732, 0.9966], ["Si", 0.7759, 0.9619, 0.9978], ["Si", 0.5209, 0.7111, 0.0045], ["Si", 0.7338, 0.5204, 0.9994], ["O", 0.2235, 0.4495, 0.8683], ["O", 0.8091, 0.016, 0.4312], ["O", 0.4049, 0.4745, 0.5019], ["O", 0.8854, 0.8622, 0.991], ["O", 0.9573, 0.4435, 0.6368], ["O", 0.3218, 0.3082, 0.9135], ["O", 0.2058, 0.6909, 0.9183], ["O", 0.4787, 0.9716, 0.9629], ["O", 0.7871, 0.2602, 0.5444], ["O", 0.3505, 0.0691, 0.814], ["O", 0.0216, 0.2511, 0.595], ["O", 0.0545, 0.4328, 0.4082], ["O", 0.9362, 0.8268, 0.4556], ["O", 0.8206, 0.4566, 0.509], ["O", 0.5047, 0.4506, 0.4053], ["O", 0.8722, 0.9328, 0.9109], ["O", 0.3948, 0.3382, 0.7354], ["P", 0.9811, 0.997, 0.8908], ["O", 0.69, 0.0732, 0.8943], ["O", 0.2867, 0.5703, 0.6318], ["P", 0.3248, 0.7103, 0.8949], ["O", 0.9946, 0.3093, 0.5151], ["O", 0.3133, 0.7193, 0.8564], ["O", 0.2491, 0.6408, 0.5064], ["O", 0.9742, 0.9545, 0.8497], ["O", 0.4272, 0.7485, 0.9712], ["O", 0.0966, 0.2831, 0.903], ["P", 0.5189, 0.3961, 0.8267], ["P", 0.2026, 0.7849, 0.5029], ["P", 0.2957, 0.5239, 0.5243], ["O", 0.638, 0.8654, 0.4628], ["P", 0.8727, 0.9023, 0.4225], ["P", 0.2861, 0.8629, 0.4316], ["O", 0.8655, 0.6788, 0.5034], ["O", 0.4809, 0.4856, 0.8583], ["P", 0.5801, 0.3651, 0.4294], ["O", 0.5278, 0.9848, 0.4102], ["O", 0.5517, 0.7339, 0.7204], ["O", 0.1375, 0.584, 0.7089], ["O", 0.1523, 0.6792, 0.583], ["O", 0.9339, 0.1342, 0.8883], ["P", 0.8772, 0.5531, 0.483], ["O", 0.025, 0.5201, 0.4871], ["O", 0.5997, 0.4516, 0.5378], ["O", 0.2519, 0.987, 0.4215], ["O", 0.4889, 0.2275, 0.9546], ["O", 0.3697, 0.7474, 0.6725], ["O", 0.749, 0.2433, 0.9667], ["P", 0.3407, 0.3814, 0.7686], ["O", 0.869, 0.3344, 0.9117], ["O", 0.0622, 0.7752, 0.5108], ["O", 0.1007, 0.8899, 0.7455], ["P", 0.9251, 0.8129, 0.4979], ["O", 0.3117, 0.1848, 0.4771], ["O", 0.6312, 0.6353, 0.3797], ["P", 0.1781, 0.4037, 0.4255], ["P", 0.4418, 0.6793, 0.7059], ["O", 0.0977, 0.0994, 0.9908], ["O", 0.2145, 0.5485, 0.969], ["O", 0.4155, 0.6087, 0.9101], ["O", 0.6276, 0.6202, 0.9881], ["O", 0.3753, 0.8365, 0.9128], ["O", 0.1506, 0.8584, 0.8155], ["P", 0.5358, 0.9362, 0.4492], ["O", 0.2557, 0.5015, 0.44], ["P", 0.7274, 0.9703, 0.9164], ["O", 0.2321, 0.4776, 0.7652], ["P", 0.5358, 0.5384, 0.8949], ["O", 0.2599, 0.907, 0.9683], ["O", 0.1216, 0.3254, 0.4608], ["O", 0.9306, 0.4444, 0.5674], ["O", 0.8088, 0.4666, 0.9639], ["O", 0.456, 0.561, 0.6786], ["O", 0.5102, 0.2627, 0.5047], ["O", 0.9886, 0.9227, 0.3983], ["P", 0.0826, 0.3918, 0.4949], ["O", 0.2376, 0.2156, 0.8561], ["O", 0.9583, 0.3245, 0.8479], ["O", 0.5118, 0.0578, 0.474], ["P", 0.0059, 0.3786, 0.6059], ["O", 0.0266, 0.7328, 0.8657], ["P", 0.3337, 0.1954, 0.8241], ["P", 0.4096, 0.6405, 0.6445], ["O", 0.2479, 0.3037, 0.4038], ["O", 0.8368, 0.5515, 0.4459], ["O", 0.9661, 0.7893, 0.7982], ["O", 0.156, 0.6801, 0.773], ["O", 0.6483, 0.3855, 0.8193], ["O", 0.4138, 0.8549, 0.4525], ["O", 0.4213, 0.1017, 0.8987], ["P", 0.2199, 0.327, 0.8835], ["O", 0.2802, 0.1404, 0.9536], ["O", 0.2906, 0.7649, 0.4016], ["O", 0.7017, 0.3295, 0.4145], ["O", 0.6625, 0.8434, 0.912], ["O", 0.1151, 0.1264, 0.3761], ["O", 0.5935, 0.4317, 0.4675], ["P", 0.0246, 0.8226, 0.8371], ["O", 0.8697, 0.9097, 0.5185], ["O", 0.3704, 0.3825, 0.9922], ["O", 0.0997, 0.9808, 0.9082], ["O", 0.3457, 0.6482, 0.7363], ["P", 0.8407, 0.3304, 0.9533], ["P", 0.3865, 0.1822, 0.9279], ["P", 0.3922, 0.8739, 0.9534], ["O", 0.7541, 0.7987, 0.8482], ["O", 0.7261, 0.995, 0.9582], ["P", 0.5368, 0.4055, 0.5067], ["O", 0.1951, 0.4206, 0.5196], ["O", 0.0567, 0.712, 0.9666], ["O", 0.3236, 0.5325, 0.564], ["P", 0.0962, 0.814, 0.7773], ["O", 0.6481, 0.1562, 0.3743], ["O", 0.2785, 0.8681, 0.5233], ["P", 0.1192, 0.6106, 0.9429], ["P", 0.964, 0.2751, 0.8838], ["O", 0.4522, 0.2697, 0.8369], ["O", 0.0356, 0.5271, 0.9253], ["O", 0.276, 0.2834, 0.794], ["P", 0.872, 0.3599, 0.5394], ["O", 0.4328, 0.4494, 0.7956], ["O", 0.4945, 0.2512, 0.4377], ["O", 0.1096, 0.6132, 0.3723], ["O", 0.4903, 0.6684, 0.6146], ["O", 0.6309, 0.6367, 0.8848], ["P", 0.21, 0.5678, 0.5961], ["P", 0.6365, 0.7865, 0.8678], ["P", 0.4436, 0.1837, 0.4735], ["O", 0.7982, 0.7981, 0.4035], ["O", 0.5757, 0.4463, 0.9208], ["P", 0.2083, 0.597, 0.7415], ["O", 0.9717, 0.3041, 0.9698], ["O", 0.1456, 0.4437, 0.5956], ["O", 0.8761, 0.377, 0.3714], ["O", 0.1999, 0.7958, 0.4606]]}, "structure_after_r2scan": {"lattice_angstrom": [[10.88, 0.0, 0.0], [0.0, 10.88, 0.0], [0.0, 0.0, 37.121]], "sites_fractional": [["Si", 0.0221, 0.0118, 0.3624], ["Si", 0.2082, 0.2303, 0.3652], ["Si", 0.9842, 0.4724, 0.3659], ["Si", 0.2132, 0.7067, 0.3641], ["Si", 0.5535, 0.0512, 0.3685], ["Si", 0.7607, 0.2623, 0.359], ["Si", 0.5311, 0.5245, 0.365], ["Si", 0.7275, 0.7343, 0.365], ["Si", 0.1178, 0.3715, 0.3265], ["Si", 0.3793, 0.1314, 0.336], ["Si", 0.1332, 0.8703, 0.3292], ["Si", 0.3737, 0.619, 0.3312], ["Si", 0.6268, 0.383, 0.3267], ["Si", 0.8765, 0.1182, 0.3278], ["Si", 0.6246, 0.8842, 0.3311], ["Si", 0.8746, 0.6225, 0.3324], ["Si", 0.9971, 0.245, 0.2911], ["Si", 0.2582, 0.0028, 0.2948], ["Si", 0.9984, 0.7494, 0.2941], ["Si", 0.2507, 0.4973, 0.2929], ["Si", 0.496, 0.2521, 0.2941], ["Si", 0.7497, 0.9976, 0.292], ["Si", 0.4971, 0.7524, 0.2947], ["Si", 0.754, 0.506, 0.292], ["Si", 0.125, 0.125, 0.2564], ["Si", 0.375, 0.375, 0.2564], ["Si", 0.125, 0.625, 0.2564], ["Si", 0.375, 0.875, 0.2564], ["Si", 0.625, 0.125, 0.2564], ["Si", 0.875, 0.375, 0.2564], ["Si", 0.625, 0.625, 0.2564], ["Si", 0.875, 0.875, 0.2564], ["Si", 0.0, 0.0, 0.2198], ["Si", 0.25, 0.25, 0.2198], ["Si", 0.0, 0.5, 0.2198], ["Si", 0.25, 0.75, 0.2198], ["Si", 0.5, 0.0, 0.2198], ["Si", 0.75, 0.25, 0.2198], ["Si", 0.5, 0.5, 0.2198], ["Si", 0.75, 0.75, 0.2198], ["Si", 0.125, 0.375, 0.1832], ["Si", 0.375, 0.125, 0.1832], ["Si", 0.125, 0.875, 0.1832], ["Si", 0.375, 0.625, 0.1832], ["Si", 0.625, 0.375, 0.1832], ["Si", 0.875, 0.125, 0.1832], ["Si", 0.625, 0.875, 0.1832], ["Si", 0.875, 0.625, 0.1832], ["Si", 0.0, 0.25, 0.1465], ["Si", 0.25, 0.0, 0.1465], ["Si", 0.0, 0.75, 0.1465], ["Si", 0.25, 0.5, 0.1465], ["Si", 0.5, 0.25, 0.1465], ["Si", 0.75, 0.0, 0.1465], ["Si", 0.5, 0.75, 0.1465], ["Si", 0.75, 0.5, 0.1465], ["Si", 0.125, 0.125, 0.1099], ["Si", 0.375, 0.375, 0.1099], ["Si", 0.125, 0.625, 0.1099], ["Si", 0.375, 0.875, 0.1099], ["Si", 0.625, 0.125, 0.1099], ["Si", 0.875, 0.375, 0.1099], ["Si", 0.625, 0.625, 0.1099], ["Si", 0.875, 0.875, 0.1099], ["Si", 0.9971, 0.0043, 0.0739], ["Si", 0.2531, 0.248, 0.0734], ["Si", 0.9988, 0.4998, 0.0731], ["Si", 0.2534, 0.75, 0.0743], ["Si", 0.4983, 0.0009, 0.0707], ["Si", 0.7469, 0.2508, 0.0716], ["Si", 0.5062, 0.4922, 0.074], ["Si", 0.7494, 0.7526, 0.0734], ["Si", 0.1261, 0.373, 0.0382], ["Si", 0.3733, 0.1286, 0.033], ["Si", 0.1211, 0.8717, 0.0414], ["Si", 0.3794, 0.6205, 0.0408], ["Si", 0.6269, 0.3747, 0.0322], ["Si", 0.8689, 0.1225, 0.0356], ["Si", 0.6265, 0.875, 0.0346], ["Si", 0.8758, 0.628, 0.037], ["Si", 0.0206, 0.2265, 0.0041], ["Si", 0.2467, 0.0699, 0.9842], ["Si", 0.9876, 0.7719, 0.0026], ["Si", 0.2665, 0.4888, 0.0047], ["Si", 0.4714, 0.2834, 0.9964], ["Si", 0.7774, 0.9709, 0.9984], ["Si", 0.522, 0.7184, 0.0042], ["Si", 0.7328, 0.5278, 0.9997], ["O", 0.2329, 0.4813, 0.8686], ["O", 0.7918, 0.0227, 0.4278], ["O", 0.3398, 0.4501, 0.5093], ["O", 0.884, 0.8694, 0.9897], ["O", 0.8636, 0.4458, 0.6313], ["O", 0.3251, 0.3303, 0.9119], ["O", 0.2059, 0.7081, 0.9189], ["O", 0.4798, 0.9884, 0.963], ["O", 0.7259, 0.2722, 0.5369], ["O", 0.3732, 0.1153, 0.8091], ["O", 0.9499, 0.2535, 0.5933], ["O", 0.0345, 0.4378, 0.4084], ["O", 0.9142, 0.8342, 0.4538], ["O", 0.7684, 0.473, 0.5036], ["O", 0.4849, 0.4553, 0.4038], ["O", 0.8759, 0.974, 0.9096], ["O", 0.3789, 0.3984, 0.7273], ["P", 0.9835, 0.0321, 0.8869], ["O", 0.6926, 0.1162, 0.8977], ["O", 0.2018, 0.6031, 0.6311], ["P", 0.3197, 0.7354, 0.894], ["O", 0.9341, 0.316, 0.5081], ["O", 0.3015, 0.755, 0.856], ["O", 0.2162, 0.6425, 0.5079], ["O", 0.9726, 0.977, 0.8473], ["O", 0.4284, 0.7635, 0.9714], ["O", 0.1024, 0.3067, 0.899], ["P", 0.5303, 0.442, 0.8206], ["P", 0.1755, 0.7882, 0.5021], ["P", 0.2377, 0.5224, 0.5277], ["O", 0.6213, 0.8716, 0.4606], ["P", 0.8553, 0.9085, 0.42], ["P", 0.2705, 0.8594, 0.4303], ["O", 0.8338, 0.6897, 0.5011], ["O", 0.4925, 0.5424, 0.8497], ["P", 0.5477, 0.3777, 0.4334], ["O", 0.5125, 0.9946, 0.4088], ["O", 0.4414, 0.8615, 0.7058], ["O", 0.1164, 0.5652, 0.7072], ["O", 0.0661, 0.6688, 0.5762], ["O", 0.9382, 0.1666, 0.8785], ["P", 0.83, 0.5686, 0.4782], ["O", 0.9749, 0.5228, 0.4792], ["O", 0.5468, 0.4622, 0.5396], ["O", 0.2261, 0.9766, 0.4169], ["O", 0.4913, 0.246, 0.9534], ["O", 0.2439, 0.8054, 0.6662], ["O", 0.7529, 0.2572, 0.9667], ["P", 0.3435, 0.4291, 0.7636], ["O", 0.874, 0.3495, 0.912], ["O", 0.0342, 0.7789, 0.5074], ["O", 0.0719, 0.9134, 0.7423], ["P", 0.8987, 0.8215, 0.4957], ["O", 0.2861, 0.1666, 0.4768], ["O", 0.6224, 0.6355, 0.3783], ["P", 0.1575, 0.4068, 0.426], ["P", 0.3516, 0.7709, 0.6956], ["O", 0.1039, 0.1083, 0.9909], ["O", 0.2164, 0.5615, 0.9689], ["O", 0.4158, 0.6336, 0.9061], ["O", 0.6267, 0.6268, 0.9868], ["O", 0.3727, 0.857, 0.9138], ["O", 0.1327, 0.8648, 0.8102], ["P", 0.5202, 0.9458, 0.4479], ["O", 0.2343, 0.503, 0.4415], ["P", 0.7323, 0.0081, 0.917], ["O", 0.2372, 0.5288, 0.7671], ["P", 0.5378, 0.5721, 0.8895], ["O", 0.261, 0.9248, 0.9698], ["O", 0.0958, 0.3299, 0.4615], ["O", 0.8756, 0.4474, 0.5617], ["O", 0.8145, 0.4789, 0.9645], ["O", 0.3922, 0.6612, 0.6675], ["O", 0.4769, 0.2657, 0.505], ["O", 0.9741, 0.9259, 0.3968], ["P", 0.0309, 0.3986, 0.4915], ["O", 0.2479, 0.2529, 0.8511], ["O", 0.9563, 0.3758, 0.8479], ["O", 0.5007, 0.0679, 0.4722], ["P", 0.9301, 0.3814, 0.6033], ["O", 0.0113, 0.7509, 0.8628], ["P", 0.3475, 0.2397, 0.8197], ["P", 0.3013, 0.712, 0.6367], ["O", 0.2267, 0.3061, 0.4048], ["O", 0.7851, 0.5793, 0.4418], ["O", 0.9369, 0.8206, 0.7967], ["O", 0.0959, 0.6936, 0.7655], ["O", 0.6598, 0.4268, 0.8142], ["O", 0.3959, 0.8677, 0.4519], ["O", 0.4256, 0.1259, 0.8962], ["P", 0.2273, 0.3555, 0.8812], ["O", 0.2821, 0.1598, 0.9509], ["O", 0.2854, 0.7549, 0.4026], ["O", 0.6754, 0.3428, 0.429], ["O", 0.6652, 0.8822, 0.9102], ["O", 0.1033, 0.1298, 0.3755], ["O", 0.5212, 0.4545, 0.47], ["P", 0.0095, 0.842, 0.8345], ["O", 0.8466, 0.9202, 0.5163], ["O", 0.3674, 0.3903, 0.9913], ["O", 0.1021, 0.0193, 0.9045], ["O", 0.2895, 0.7075, 0.7293], ["P", 0.846, 0.343, 0.9534], ["P", 0.3902, 0.2043, 0.9258], ["P", 0.3929, 0.8898, 0.9545], ["O", 0.7494, 0.8359, 0.8467], ["O", 0.7309, 0.0146, 0.9591], ["P", 0.4847, 0.4101, 0.5091], ["O", 0.1231, 0.4358, 0.5219], ["O", 0.0554, 0.7221, 0.9662], ["O", 0.2535, 0.5307, 0.5681], ["P", 0.0617, 0.8337, 0.7732], ["O", 0.6521, 0.1617, 0.3757], ["O", 0.2477, 0.8718, 0.5233], ["P", 0.1213, 0.6228, 0.9427], ["P", 0.9676, 0.3089, 0.8812], ["O", 0.4588, 0.322, 0.8338], ["O", 0.0401, 0.5383, 0.9245], ["O", 0.2895, 0.3247, 0.7887], ["P", 0.8139, 0.3695, 0.5328], ["O", 0.4488, 0.4887, 0.7878], ["O", 0.4554, 0.2634, 0.4383], ["O", 0.1053, 0.6097, 0.3708], ["O", 0.3484, 0.757, 0.6028], ["O", 0.634, 0.6764, 0.8861], ["P", 0.1305, 0.5723, 0.5955], ["P", 0.6367, 0.8225, 0.8685], ["P", 0.4167, 0.1852, 0.4729], ["O", 0.7835, 0.803, 0.4013], ["O", 0.5767, 0.4682, 0.9112], ["P", 0.1765, 0.6174, 0.7382], ["O", 0.9769, 0.3113, 0.9692], ["O", 0.0746, 0.4457, 0.6009], ["O", 0.8645, 0.3639, 0.3719], ["O", 0.1851, 0.7939, 0.4599]]}, "definitions": "The barrier for holes is the channel's valence edge less the insulator's, and that for electrons is the insulator's conduction edge less the channel's. By our own rule, the glass's valence edge passes over one filled level for every 20 anions, which in oxides usually puts it 0.2 to 0.7 eV under the highest, and with nitrogen can put it further. Its conduction edge passes over up to as many empty levels that are spread over fewer than ten atoms.", "notes_on_the_results": {"why_null": "Most of this design's stacks have no gap, so charge can cross their interfaces and pin the line-up. The mean barriers are left null, as are those of each stack with no gap."}, "run_times": ["r²SCAN and HSE06 on the channel's crystal in our DFT code (8 atoms): 26 s on 16 vCPUs (Intel Xeon).", "melt, quench and vibrations of the glass with PET-MAD, 6 runs (112 atoms): 2,227 to 4,585 s each on 4 vCPUs (AMD EPYC).", "r²SCAN relaxation of the glass in our DFT code, 6 runs (112 atoms): 419 to 1,302 s each on 16 vCPUs (AMD EPYC, Intel Xeon).", "levels of the glass in our DFT code, once with HSE06 and twice with dielectric-dependent PBE0, 6 runs (112 atoms): 231 to 445 s each on 16 vCPUs (AMD EPYC, Intel Xeon).", "melt and quench of the insulator on the channel with PET-MAD, 10 runs (223 atoms): 737 to 2,651 s each on 16 vCPUs (AMD EPYC, Intel Xeon).", "r²SCAN relaxation of the stack in our DFT code, 10 runs (223 atoms): 183 to 403 s each on 16 vCPUs (AMD EPYC, Intel Xeon)."]}